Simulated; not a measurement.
{"formula": "LiOH·H2O", "space_group": "C2/m", "property": "refractive index and optical absorption", "method": {"name": "r²SCAN+rVV10 by independent particles, moved to HSE06's gap, without excitons, local fields, phonons or spin–orbit coupling", "program": "dft", "known_error": "In our tests on 54 crystals with direct gaps over 1.2 eV, it missed the refractive index measured below the gap by 3% on average, while Abbe numbers were about a quarter too high, and absorption near the edge was often only half the measured."}, "notes": ["Local fields would lower the index and the absorption most for light polarised perpendicular to its chains.", "The onsets share the error of HSE06's gap. In our tests on 19 crystals other than halides to which it gave over 6 eV, HSE06 missed the measured gap, mostly an edge of absorption, by 0.65 eV on average, and was usually too narrow.", "The remaining notes are on the crystal's structure and ground state.", "The gap in r²SCAN+rVV10 is typically 20 to 30% too narrow, by our tests."], "caution": "The crystal's structure or ground state is in some doubt; see the notes after the results.", "structure": {"cell": {"a": 7.25, "b": 8.208, "c": 3.127, "beta": 109.18}, "sites": [["Li", "4g", 0, 0.1524, 0], ["O", "4h", 0, 0.2934, 0.5], ["O", "4i", 0.2158, 0, 0.0976], ["H", "4i", 0.2396, 0, 0.8108], ["H", "8j", 0.1127, 0.3686, 0.6457]], "relaxed_in": "r²SCAN+rVV10", "starting_structure": "a measured one from the Crystallography Open Database"}, "values": {"refractive_index_at_long_wavelengths": 1.49, "electronic_permittivity": 2.21, "refractive_index_at_589_nm": 1.5, "refractive_index_at_589_nm_by_polarisation": {"at 25° from c": 1.46, "along b": 1.49, "at 44° from a": 1.53}, "birefringence_at_long_wavelengths": 0.059, "birefringence_at_589_nm": 0.062, "abbe_number": 77, "onset_of_direct_absorption_at_1_per_μm_eV": 7.01, "onset_above_band_gap_eV": 0.2, "onset_of_direct_absorption_at_10_per_μm_eV": 7.91, "direct_absorption_at_589_nm_per_μm": 0, "efficiency_of_an_ideal_solar_cell_0.5_μm_thick_by_direct_absorption_percent": 0.0}, "measured": ["Measured: refractive index 1.46 (monoclinic, at 589 nm, least principal value, 298 K)."], "ground_state": {"method": "r²SCAN+rVV10", "program": "dft", "energy_above_hull_meV_per_atom": 0, "magnetic_order": "none"}, "notes_on_the_results": {"notes": ["Every transition is moved up by 1.32 eV, which makes the least direct gap 6.97 eV, as in HSE06. The band gap in HSE06 is 6.80 eV, and without phonons nothing is absorbed between the two.", "The transition across r²SCAN+rVV10's least direct gap, at Γ, is allowed: its Kane energy 2|p|²/m is 1.86 eV, as a mean over polarisations.", "Some polarisation reaches 1 per μm at 6.97 eV, and at 7.75 eV all of them do, a spread of 0.78 eV. The first polarisation lies at 39° from a and the last at 18° from c, 88° apart.", "Up to 14 eV, the mean ε₂, smoothed, has peaks of 1.7 at 11.6 eV and 1.7 at 13.8 eV.", "The remaining notes are on the crystal's structure and ground state.", "Learned potentials relaxed some other structures of this formula and put them higher, and DFT didn't calculate them, so one may still be lower."]}, "run_times": {"this_property": ["HSE06 single point with band energies (12 atoms, 81 k-points, bands at 6 k-points): 8 s on 16 vCPUs (AMD EPYC).", "r²SCAN+rVV10 single point with independent-particle optics, 2 runs (12 atoms, 200 k-points): 11 s (1 k-point for the optics, 20 empty bands) and 89 s (27 empty bands) on 4 vCPUs (AMD EPYC).", "Together these used 8.8 vCPU-minutes."]}}